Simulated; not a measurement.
{"formula": "Mg3Ni2Cu", "space_group": "Cmmm", "property": "orbital make-up of the electronic states", "method": {"name": "r²SCAN, with Löwdin's projections of the states", "program": "our DFT code", "known_error": "In our tests on 61 crystals, our DFT code and VASP agreed within 0.05 eV on a centre and 1 point on a share nine times in ten, but another choice of orbitals often changes a share by 10 to 60% of itself, and typically moves a centre by 0.1 eV, or by 0.3 for an early metal's d and 0.7 for a metal's p."}, "notes": ["Our DFT code projects the states on free atoms' orbitals, made orthogonal by Löwdin's method, and our own script averages over energy, so counts and shares are approximate.", "A shell's centre is the mean energy of the middle 80% of its filled states, over all its element's atoms, and its marks are the means around their 10% and 90% points. Its count includes its share of the bonds, so a formally empty shell has one too.", "Energies are from the Fermi level, and states are counted down to −12 eV. A shell may have gaps between its marks, so its centre is a mean and needn't be a level. Weight in a distant band can pull a mark far out, and the centre too.", "Densities of states are of both spins, and are converged to about 5%, except beside narrow peaks and in dips. Those at the Fermi level are averaged over about 0.1 eV, so beside a steep edge they take in its tail."], "caution": "Some of these results are doubtful; see the notes after them.", "values": {"filled_shells": {"Ni 3d": {"electrons_per_atom": 9.1, "centre_eV": -1.57, "lower_mark_eV": -2.5, "upper_mark_eV": -0.9}, "Cu 3d": {"electrons_per_atom": 9.9, "centre_eV": -3.3, "lower_mark_eV": -3.9, "upper_mark_eV": -2.5}}, "states_at_the_fermi_level_per_eV_per_atom": 0.45, "mean_states_per_eV_per_atom_in_ranges_from_the_fermi_level": {"−1.5 to 0 eV": 1.23, "−0.3 to 0 eV": 0.46, "0 to 0.3 eV": 0.46, "0 to 1.5 eV": 0.34}, "shares_at_the_fermi_level_percent": {"Ni 3d": 44, "Cu 3d": 3, "the rest": 53}, "states_at_the_fermi_level_per_eV_per_atom_of_its_element": {"Ni 3d": 0.6, "Cu 3d": 0.068}}, "structure": {"cell": {"a": 4.359, "b": 13.086, "c": 2.984}, "sites": [["Mg", "2a", 0, 0, 0], ["Mg", "4i", 0, 0.3289, 0], ["Ni", "4j", 0, 0.1639, 0.5], ["Cu", "2c", 0.5, 0, 0.5]], "relaxed_in": "r²SCAN", "starting_structure": "a calculated one from the Alexandria database"}, "ground_state": {"method": "r²SCAN", "program": "our DFT code", "energy_above_hull_meV_per_atom": 67, "magnetic_order": "none"}, "notes_on_the_results": {"notes": ["Within 1.5 eV of the Fermi level the density of states, per eV and atom and averaged over about 0.1 eV, is highest (3.23) at −1.30 eV. It stays above half of that from −2.03 to −1.02 eV, which reaches beyond those 1.5 eV. Within 1.5 eV of the Fermi level it is lowest (0.25) at the upper end of that range.", "The rest of the states lies in shells that aren't named, such as most elements' outer s, or in no orbital, as between the atoms. At the Fermi level it is so large that the named shells are a poor description. Most metals' empty p shells aren't projected on, so their neighbours' counts and shares take in part of that weight."]}, "run_times": {"this_property": ["Our DFT code, r²SCAN single point with density of states (6 atoms, 972 k-points, 5,632-point k-mesh for the density of states): 19 s on 16 vCPUs (AMD EPYC)."]}}